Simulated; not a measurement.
{"material": "amorphous Al₃₅Y₂₃B₂₁Si₂₁ oxide", "family": "silicate glasses and oxynitrides", "design": {"base": "Al", "second": "Y", "second_percent": 23, "third": "B", "third_percent": 21, "fourth": "Si", "fourth_percent": 21, "nitrogen": 0}, "nominal_atomic_percent": {"Al": 13.44, "B": 8.06, "O": 61.61, "Si": 8.06, "Y": 8.83}, "method": "One cell of this glass, which learned potentials quenched from the melt and DFT then relaxed. One cell's values scatter about the glass's. Springs kept the hot anions from pairing. So fast a quench leaves more disorder than a real glass has, and the composition may really crystallise or unmix. VASP then calculated the cells in r²SCAN+rVV10 at one k-point, without spin. A cell counts as relaxed if no force is over 0.15 eV/Å. A learned potential proposes how the ions follow a strain or a field, and directions in which it slides are pinned. That can leave one cell's modulus a fifth too high. The moduli are Voigt's averages, an upper bound. Neighbours are counted within 1.32 times the cation's usual distance to its three nearest anions, and their means are over the cations. The mean bond length averages each kind of bond's median. The formation energy is from the elements' crystals and molecules, whose runs had their own cutoff and k-meshes, with no correction. The electrons' responses are plain r²SCAN's. The spectrum is of independent electrons on a finer mesh, with the empty bands raised by HSE06's shift. Tauc's line is fitted where α is 30,000 to 200,000 per cm, and no gap is given where it ends well below the cells' lowest transitions. The index is at 633 nm, from ε∞ in a finite field, with that spectrum's dispersion.", "check_against_measurements": {"summary": "Against measurements on dense films and bulk glasses of oxides and oxynitrides, this method's mean error, and its root-mean-square error in a change, were: density 1% low and 5% (45 cases); Young's modulus 18% low and 21% (29 cases); index 1% high and 3% (34 cases); dielectric constant κ 3% low and 37% (76 cases); Tauc gap 13% low and 23% (31 cases, and 1 with no value). Over amorphous materials of all sorts, they were 1% high and 2% for 50 bond lengths, and 1% high and 13% for 53 coordination numbers. No formation energy or thermal conductivity was compared.", "properties": {"density": {"bar": "met", "least_change_taken_as_resolved": "12%"}, "Young's modulus": {"bar": "missed, with an error in a change of 21% (23% among films), against a bar of 11% and 64% for predicting no change", "least_change_taken_as_resolved": "26%"}, "refractive index": {"bar": "missed, with an error in a change of 4.1% among films, against a bar of 3.5% and 19% for predicting no change", "least_change_taken_as_resolved": "7%"}, "dielectric constant κ": {"bar": "missed, with an error in a change of 37% (45% among films), against a bar of 15% and 90% for predicting no change", "least_change_taken_as_resolved": "45%"}, "Tauc gap": {"bar": "missed, with an error in a change of 23%, against a bar of 9% and 39% for predicting no change", "least_change_taken_as_resolved": "26%"}, "mean bond length": {"bar": "missed, with an error in a change of 2.7% among films, against a bar of 2% and 22% for predicting no change", "least_change_taken_as_resolved": "4%"}, "mean coordination number": {"bar": "missed, with an error in a change of 13% (15% among films), against a bar of 10% and 69% for predicting no change", "least_change_taken_as_resolved": "17%"}}}, "atoms_in_the_cell": {"Al": 13, "B": 8, "O": 61, "Si": 8, "Y": 9}, "density_g_per_cm3": 3.513, "youngs_modulus_gpa": 103.588, "mean_coordination": 4.711, "mean_bond_length_angstrom": 1.903, "formation_energy_ev_per_atom": -3.188, "static_dielectric_constant": 9.304, "refractive_index": 1.714, "tauc_gap_ev": 6.243, "bulk_modulus_gpa": 75.413, "shear_modulus_gpa": 40.749, "electronic_dielectric_constant": 2.889, "hse06_gap_between_levels_at_gamma_ev": 5.523, "failures": [], "structure_from_the_learned_potential": {"cubic_cell_side_angstrom": 10.507, "positions_angstrom": {"Al": [[1.651, 9.758, 6.541], [10.233, 9.975, 1.559], [9.72, 10.142, 8.591], [9.74, 7.451, 10.415], [4.225, 5.657, 9.155], [0.927, 6.831, 7.514], [4.685, 10.08, 0.277], [8.015, 1.208, 10.386], [7.111, 4.834, 5.066], [3.802, 7.607, 7.156], [5.578, 6.118, 1.779], [3.278, 6.565, 3.909], [0.861, 5.193, 10.069]], "B": [[1.821, 8.895, 3.711], [2.809, 0.312, 2.289], [5.153, 7.847, 10.059], [7.064, 0.945, 4.907], [6.706, 3.776, 2.474], [6.76, 7.423, 4.278], [1.054, 4.682, 2.403], [4.996, 8.493, 5.355]], "O": [[7.151, 2.475, 2.258], [7.744, 1.077, 6.255], [0.572, 0.957, 1.923], [9.771, 2.575, 7.669], [1.775, 7.517, 3.473], [9.299, 8.405, 8.974], [5.101, 1.746, 7.558], [0.957, 5.577, 1.361], [0.469, 8.606, 0.639], [6.173, 4.127, 3.68], [0.838, 3.472, 9.744], [0.718, 5.11, 3.604], [3.903, 7.638, 5.165], [7.228, 3.049, 8.135], [2.969, 2.21, 9.007], [4.172, 8.398, 0.531], [6.105, 8.924, 9.95], [8.636, 10.491, 0.966], [3.226, 5.064, 4.767], [3.629, 5.774, 7.344], [5.248, 4.238, 8.898], [6.43, 7.148, 2.84], [8.168, 0.466, 8.783], [4.938, 8.922, 6.663], [6.671, 4.688, 1.449], [3.068, 3.189, 6.355], [9.846, 7.075, 6.803], [9.904, 9.156, 3.072], [4.291, 10.451, 9.072], [7.838, 0.277, 4.036], [1.371, 9.519, 4.815], [2.817, 0.421, 6.945], [10.506, 10.041, 7.036], [2.093, 8.121, 7.121], [5.665, 0.081, 1.815], [8.237, 3.573, 5.881], [5.703, 3.973, 6.179], [0.303, 2.288, 4.355], [8.898, 2.742, 10.185], [2.651, 1.332, 3.276], [8.138, 7.924, 4.23], [2.904, 5.144, 10.216], [5.957, 8.749, 4.484], [2.505, 9.504, 2.643], [4.629, 2.668, 1.911], [1.119, 6.757, 9.265], [5.575, 6.47, 0.008], [0.151, 0.847, 9.494], [7.638, 6.381, 8.257], [9.59, 5.645, 10.097], [6.279, 1.595, 10.488], [8.684, 5.227, 4.185], [1.479, 3.37, 2.166], [7.854, 8.812, 6.928], [3.883, 6.209, 2.32], [8.603, 7.486, 1.246], [1.28, 5.274, 6.641], [3.254, 0.542, 1.033], [4.396, 7.441, 8.842], [5.82, 1.361, 4.767], [6.458, 6.451, 5.223]], "Si": [[1.103, 1.951, 3.045], [8.264, 2.445, 7.022], [8.536, 7.555, 7.674], [5.874, 1.692, 1.571], [3.642, 1.11, 8.122], [5.656, 3.297, 7.632], [2.822, 4.75, 6.326], [10.239, 2.393, 9.295]], "Y": [[10.25, 4.167, 5.295], [7.407, 9.17, 2.366], [2.975, 2.946, 0.39], [9.265, 9.592, 5.179], [6.321, 10.078, 7.996], [4.4, 2.901, 4.521], [9.626, 6.805, 3.043], [2.34, 7.444, 1.017], [7.573, 4.867, 9.805]]}}, "structure_relaxed_by_dft": {"cubic_cell_side_angstrom": 10.484, "positions_angstrom": {"Al": [[1.641, 9.73, 6.517], [10.215, 9.977, 1.532], [9.701, 10.112, 8.576], [9.733, 7.426, 10.374], [4.228, 5.657, 9.145], [0.92, 6.821, 7.513], [4.682, 10.068, 0.28], [7.99, 1.213, 10.354], [7.085, 4.817, 5.077], [3.799, 7.59, 7.134], [5.557, 6.098, 1.775], [3.247, 6.542, 3.894], [0.871, 5.181, 10.047]], "B": [[1.801, 8.882, 3.686], [2.814, 0.321, 2.282], [5.146, 7.836, 10.04], [7.052, 0.941, 4.879], [6.699, 3.767, 2.486], [6.751, 7.404, 4.269], [1.056, 4.688, 2.411], [4.986, 8.483, 5.328]], "O": [[7.159, 2.468, 2.263], [7.726, 1.062, 6.235], [0.56, 0.987, 1.903], [9.76, 2.578, 7.66], [1.756, 7.502, 3.45], [9.253, 8.379, 8.946], [5.087, 1.735, 7.542], [0.921, 5.578, 1.363], [0.466, 8.61, 0.613], [6.153, 4.115, 3.689], [0.855, 3.463, 9.735], [0.726, 5.109, 3.621], [3.894, 7.624, 5.132], [7.209, 3.031, 8.132], [2.957, 2.198, 8.995], [4.173, 8.387, 0.546], [6.111, 8.907, 9.936], [8.61, 10.467, 0.945], [3.213, 5.055, 4.771], [3.642, 5.76, 7.335], [5.211, 4.207, 8.906], [6.404, 7.127, 2.835], [8.157, 0.481, 8.745], [4.931, 8.902, 6.642], [6.657, 4.677, 1.455], [3.056, 3.171, 6.354], [9.818, 7.032, 6.792], [9.9, 9.145, 3.044], [4.28, 10.418, 9.054], [7.834, 0.279, 4.007], [1.358, 9.5, 4.798], [2.811, 0.408, 6.921], [10.478, 10.004, 7.022], [2.085, 8.096, 7.1], [5.658, 0.079, 1.819], [8.211, 3.554, 5.879], [5.686, 3.973, 6.181], [0.301, 2.301, 4.35], [8.888, 2.733, 10.169], [2.642, 1.335, 3.274], [8.128, 7.906, 4.208], [2.88, 5.163, 10.194], [5.951, 8.75, 4.461], [2.498, 9.491, 2.626], [4.631, 2.674, 1.937], [1.104, 6.774, 9.268], [5.553, 6.444, 0.004], [0.164, 0.83, 9.479], [7.589, 6.345, 8.219], [9.577, 5.62, 10.028], [6.256, 1.603, 10.473], [8.656, 5.211, 4.18], [1.499, 3.382, 2.17], [7.826, 8.782, 6.892], [3.862, 6.168, 2.31], [8.597, 7.438, 1.232], [1.282, 5.257, 6.666], [3.264, 0.562, 1.029], [4.378, 7.442, 8.825], [5.804, 1.355, 4.742], [6.447, 6.445, 5.229]], "Si": [[1.1, 1.965, 3.036], [8.247, 2.421, 7.022], [8.497, 7.522, 7.645], [5.873, 1.689, 1.588], [3.628, 1.1, 8.103], [5.638, 3.286, 7.631], [2.821, 4.735, 6.331], [10.236, 2.383, 9.282]], "Y": [[10.218, 4.166, 5.31], [7.399, 9.139, 2.344], [2.997, 2.959, 0.388], [9.246, 9.565, 5.154], [6.311, 10.05, 7.969], [4.378, 2.887, 4.512], [9.625, 6.788, 3.037], [2.33, 7.43, 0.974], [7.569, 4.851, 9.798]]}}, "run_times": ["melt and quench on the learned potential PET-MAD-S 1.6 (with VASP's single points, to correct its pressure), 6 runs (99 atoms): 4,478 to 8,270 s each on 4 vCPUs (AMD EPYC).", "r²SCAN+rVV10 relaxation in VASP, 6 runs (99 atoms): 296 to 944 s each on 16 vCPUs (AMD EPYC, Intel Xeon).", "r²SCAN response to a field in VASP, 4 runs (99 atoms): 849 to 1,207 s each on 16 vCPUs (AMD EPYC, Intel Xeon).", "r²SCAN+rVV10 force constants in VASP, 4 runs (99 atoms): 468 to 596 s each on 16 vCPUs (AMD EPYC, Intel Xeon).", "r²SCAN+rVV10 elastic constants in VASP, 6 runs (99 atoms): 414 to 1,186 s each on 16 vCPUs (AMD EPYC).", "HSE06 levels in VASP, 4 runs (99 atoms): 126 to 269 s each on 16 vCPUs (AMD EPYC, Intel Xeon).", "r²SCAN optical spectrum in VASP, 4 runs (99 atoms): 272 to 604 s each on 16 vCPUs (AMD EPYC, Intel Xeon)."]}